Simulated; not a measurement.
{"material": "amorphous SiO₂/largely crystalline HfO₂ with an oxide layer of 50% Ge and 50% Zr", "family": "dipole layers between amorphous silica and largely crystalline hafnia", "design": {"dopant": "Ge", "codopant": "Zr", "share": 50}, "added_cations_1e14_per_cm2": {"Ge": 3.63, "Zr": 3.63}, "method": "Learned potentials made this structure. NEP89 quenched the two films, and PET-MAD relaxed them, and then, with every mass set to 25 u, melted the middle of the stack at 5000 K, held it at 3200 K for 4.5 ps, cooled it to 1400 K in 9 ps and then to 100 K, and relaxed it. r²SCAN at 500 eV (PAW, Γ point, dipole correction) then relaxed it for up to 12 steps, towards 0.12 eV/Å. Atoms tagged 0 stayed where the potentials put them, and those tagged 2 moved as one body. The undoped stacks' and crystalline oxides' values were calculated beforehand in the DFT code, with the same PAW files. A threshold shift is the vacuum step of a blank, which is the same stack with a layer of HfO₂, less this stack's.", "check_against_measurements": "This method missed its check: for six elements, differences between mean shifts were 0.32 V off, where 0.25 was allowed and predicting no change gives 0.44. That supports a large change's direction, and not its size. The other quantities are unchecked. No measured shift was compared for Ge. No measured shift was compared for Zr.", "limits": "There is no silicon channel, gate metal or fixed charge, and the layer was put at the interface by hand. The potentials have no explicit long-range electrostatics. PET-MAD's energies favour large dipoles more than r²SCAN's do, so it probably exaggerates differences between layers. The slab's free faces can set its gap. The melt's height is fixed by an assumed volume for each oxide, which the added thickness mostly repeats.", "note": "This is one small glass. Its step scatters from glass to glass by 0.6 to 1.2 V, depending on the layer, so only the mean of many is a prediction. A state's shares are as the DFT code divides it among the atoms, and another division would give other shares.", "zero_of_the_shifts": "The blank only adds HfO₂ to HfO₂, which should shift nothing, yet its vacuum step lies 0.26 ± 0.05 V from that of the stack with no layer, for an unknown cause. So the zero of these shifts is unsure by about that much, and those from the blank were mostly more negative than the measured ones. This layer's mean shift is negative from the blank and positive from the stack with no layer, so the calculation doesn't show which way it moves a threshold.", "threshold_shift_of_all_cells_V": {"mean": -0.046, "standard_error": 0.062, "cells": 127, "mean_from_the_stack_with_no_layer": 0.218}, "r2SCAN": {"vacuum_step_hafnia_less_silica_eV": -2.22, "slab_gap_eV": 3.888, "highest_filled_state_shares": {"O": 0.95, "Si": 0.03, "Hf": 0.01, "Ge": 0.0, "Zr": 0.02}, "lowest_empty_state_shares": {"O": 0.39, "Si": 0.0, "Hf": 0.61, "Ge": 0.0, "Zr": 0.0}, "threshold_shift_V": 0.217, "largest_force_left_eV_per_angstrom": 0.133, "dopants": {"Ge": {"effective_coordination_number": 3.97, "oxygen_bond_angstrom": 1.75, "share_of_its_oxygens_on_Si": 0.38, "share_of_its_oxygens_on_Hf": 0.38}, "Zr": {"effective_coordination_number": 5.14, "oxygen_bond_angstrom": 2.068, "share_of_its_oxygens_on_Si": 0.28, "share_of_its_oxygens_on_Hf": 0.5}}, "Si_O_Si_bridges": 42, "oxygens_on_one_Si": 12, "O_O_bonds": 0}, "structure_from_the_learned_potentials": {"cell_angstrom": [10.5, 10.5, 30.0], "elements": "O O Si O Si Si Si O O O O Si O O O O O O O Si O Si O Si O Si Si O O Si O Si O O O O O Si O O Si O Si Si O O Si O O O O Si Si O O O Si O Si O O O O O O O O Si O Si Si O Hf O O Hf O Hf O O Hf O Hf O O O O O Hf Hf O O Hf O O O O Hf O O Hf O O O O O O O Hf Hf O O O O Hf O Hf O Hf Hf O O Hf Hf Hf O O Hf O O Hf O Hf O O O O Hf O Hf O O O O Ge O Zr O O O O Zr Zr O Zr O O Ge Ge O O O O O O Ge O O", "tags": "011100011011011010010101011011011011110001000101111110110001100010011101221111111222212112211211212112111122122121222221122211212222211122112121111111111111111111111111", "positions_angstrom": [[1.367, 3.552, 9.25], [0.422, 5.022, 11.137], [7.035, 4.655, 9.682], [8.458, 5.944, 13.24], [2.68, 0.043, 7.455], [1.785, 3.06, 7.754], [7.221, 2.867, 6.139], [4.658, 10.23, 13.041], [8.921, 9.008, 11.122], [1.906, 1.447, 7.687], [6.441, 9.268, 11.514], [4.995, 8.989, 12.092], [5.672, 4.278, 8.842], [9.075, 0.915, 13.68], [5.041, 7.594, 12.913], [3.459, 10.0, 8.801], [4.91, 8.596, 17.311], [0.466, 3.497, 6.829], [2.461, 7.602, 8.781], [2.189, 2.712, 13.28], [6.526, 1.433, 5.738], [1.049, 6.205, 12.035], [8.234, 2.994, 7.491], [7.667, 9.939, 10.757], [9.153, 5.465, 6.761], [7.345, 4.948, 12.613], [5.46, 5.436, 14.935], [6.089, 9.77, 6.972], [2.398, 8.325, 13.588], [1.942, 9.158, 14.917], [8.081, 5.749, 9.08], [0.026, 9.05, 11.069], [10.049, 2.549, 11.013], [5.876, 3.805, 6.352], [0.924, 1.787, 13.733], [0.596, 7.608, 11.432], [6.766, 5.303, 11.148], [0.842, 3.504, 10.762], [10.291, 7.312, 8.074], [7.688, 7.738, 7.55], [4.943, 3.433, 7.663], [3.018, 10.35, 15.086], [8.811, 6.591, 7.882], [9.366, 3.856, 6.609], [3.839, 0.305, 6.308], [3.881, 8.663, 10.932], [5.399, 0.698, 6.704], [3.575, 1.961, 13.561], [2.165, 2.582, 16.452], [4.744, 5.923, 17.308], [2.68, 6.07, 12.057], [9.672, 5.862, 14.356], [8.445, 2.493, 11.227], [5.242, 8.067, 8.762], [7.741, 3.249, 10.008], [2.047, 2.982, 11.69], [3.756, 8.474, 9.333], [8.5, 3.417, 5.22], [6.584, 8.789, 8.139], [7.911, 0.978, 11.176], [0.535, 6.131, 13.547], [1.533, 9.385, 7.159], [3.312, 3.668, 7.452], [7.314, 9.8, 9.188], [3.281, 6.343, 19.262], [0.505, 9.265, 9.552], [5.182, 1.82, 7.894], [0.082, 0.402, 13.477], [8.027, 3.385, 12.593], [4.16, 0.642, 14.276], [1.046, 8.33, 8.338], [0.482, 10.266, 12.034], [8.415, 9.554, 23.246], [4.917, 0.489, 24.773], [7.332, 2.687, 16.003], [10.273, 2.711, 20.566], [8.509, 6.729, 20.621], [6.501, 7.597, 20.803], [8.32, 9.262, 21.062], [6.388, 6.192, 19.196], [8.301, 5.146, 19.378], [10.163, 5.422, 22.965], [1.411, 4.303, 23.25], [3.165, 0.166, 22.962], [3.164, 5.413, 22.955], [6.48, 0.498, 17.75], [10.165, 0.171, 22.954], [3.479, 0.94, 19.616], [1.551, 0.018, 19.486], [6.665, 6.889, 24.347], [1.413, 0.488, 24.774], [0.721, 1.921, 18.852], [3.183, 7.692, 20.772], [1.411, 2.93, 24.724], [3.033, 8.893, 19.044], [6.032, 4.938, 13.515], [4.91, 2.931, 24.728], [6.5, 7.292, 17.389], [3.163, 2.887, 22.768], [10.094, 9.686, 19.315], [6.843, 2.502, 20.696], [8.412, 5.742, 24.78], [4.914, 2.83, 17.733], [1.423, 4.026, 21.068], [1.579, 10.487, 17.46], [6.259, 0.706, 20.188], [10.164, 8.145, 22.767], [6.664, 8.143, 22.763], [8.092, 10.231, 19.205], [10.165, 6.892, 24.352], [4.914, 5.74, 24.769], [6.477, 6.526, 15.543], [10.165, 2.895, 22.766], [8.453, 3.901, 21.155], [3.165, 6.886, 24.343], [3.164, 8.139, 22.759], [10.166, 1.638, 24.348], [6.666, 0.17, 22.956], [6.665, 1.636, 24.352], [2.99, 2.615, 20.671], [10.133, 4.302, 19.169], [8.416, 0.488, 24.774], [1.414, 9.553, 23.245], [3.165, 1.636, 24.352], [10.172, 8.054, 20.582], [2.963, 3.856, 19.089], [8.414, 8.183, 24.72], [1.442, 5.316, 19.222], [4.914, 8.181, 24.717], [8.416, 2.93, 24.722], [4.914, 4.298, 23.249], [6.665, 5.418, 22.958], [8.415, 4.305, 23.252], [3.905, 6.156, 14.801], [8.66, 1.529, 20.078], [8.321, 5.98, 17.538], [1.417, 8.182, 24.718], [4.916, 9.552, 23.246], [1.443, 9.192, 21.121], [4.925, 10.072, 19.04], [1.416, 5.741, 24.776], [6.583, 8.763, 19.16], [6.659, 2.891, 22.771], [4.857, 6.618, 21.259], [3.462, 6.985, 13.31], [4.933, 3.497, 20.888], [2.953, 4.269, 15.932], [5.305, 1.03, 15.32], [1.258, 6.697, 20.746], [0.096, 7.086, 18.557], [1.983, 5.568, 17.182], [3.232, 7.409, 17.44], [4.926, 4.552, 18.839], [9.916, 1.672, 16.372], [8.924, 2.527, 14.924], [2.179, 4.074, 14.118], [4.825, 9.155, 20.984], [5.975, 1.87, 16.704], [9.494, 7.283, 17.176], [6.898, 3.71, 19.092], [1.332, 1.415, 21.093], [8.322, 8.585, 17.424], [4.917, 4.046, 15.543], [0.495, 9.812, 14.605], [9.738, 7.044, 15.479], [0.959, 1.557, 17.109], [1.943, 8.144, 16.149], [9.637, 4.377, 14.964]]}, "structure_after_r2SCAN": {"cell_angstrom": [10.5, 10.5, 30.0], "elements": "O O Si O Si Si Si O O O O Si O O O O O O O Si O Si O Si O Si Si O O Si O Si O O O O O Si O O Si O Si Si O O Si O O O O Si Si O O O Si O Si O O O O O O O O Si O Si Si O Hf O O Hf O Hf O O Hf O Hf O O O O O Hf Hf O O Hf O O O O Hf O O Hf O O O O O O O Hf Hf O O O O Hf O Hf O Hf Hf O O Hf Hf Hf O O Hf O O Hf O Hf O O O O Hf O Hf O O O O Ge O Zr O O O O Zr Zr O Zr O O Ge Ge O O O O O O Ge O O", "tags": "011100011011011010010101011011011011110001000101111110110001100010011101221111111222212112211211212112111122122121222221122211212222211122112121111111111111111111111111", "positions_angstrom": [[1.367, 3.552, 9.25], [0.246, 4.847, 11.161], [7.05, 4.617, 9.669], [8.291, 5.672, 13.394], [2.68, 0.043, 7.455], [1.785, 3.06, 7.754], [7.221, 2.867, 6.139], [4.608, 9.795, 13.213], [8.856, 8.833, 11.036], [1.906, 1.447, 7.687], [6.378, 9.107, 11.521], [4.953, 8.705, 12.108], [5.672, 4.278, 8.842], [8.878, 0.436, 13.962], [4.945, 7.237, 12.804], [3.459, 10.0, 8.801], [4.627, 7.829, 17.506], [0.466, 3.497, 6.829], [2.461, 7.602, 8.781], [1.934, 2.356, 13.387], [6.526, 1.433, 5.738], [0.88, 6.0, 12.099], [8.234, 2.994, 7.491], [7.606, 9.807, 10.772], [9.153, 5.465, 6.761], [7.262, 4.698, 12.609], [5.32, 4.952, 14.891], [6.089, 9.77, 6.972], [2.315, 7.944, 13.675], [1.844, 8.696, 15.039], [8.081, 5.749, 9.08], [-0.037, 8.884, 11.047], [9.982, 2.364, 10.854], [5.876, 3.805, 6.352], [0.592, 1.522, 13.825], [0.497, 7.422, 11.448], [6.791, 5.216, 11.156], [0.76, 3.366, 10.748], [10.291, 7.312, 8.074], [7.688, 7.738, 7.55], [4.943, 3.433, 7.663], [2.965, 9.835, 15.306], [8.811, 6.591, 7.882], [9.366, 3.856, 6.609], [3.839, 0.305, 6.308], [3.827, 8.573, 10.936], [5.399, 0.698, 6.704], [3.18, 1.352, 13.532], [2.12, 1.839, 16.658], [4.44, 5.196, 17.461], [2.503, 5.775, 12.132], [9.514, 5.42, 14.453], [8.386, 2.358, 11.136], [5.242, 8.067, 8.762], [7.687, 3.162, 9.945], [1.833, 2.821, 11.833], [3.756, 8.474, 9.333], [8.5, 3.417, 5.22], [6.584, 8.789, 8.139], [7.87, 0.835, 11.221], [0.339, 5.812, 13.607], [1.533, 9.385, 7.159], [3.312, 3.668, 7.452], [7.314, 9.8, 9.188], [2.965, 5.594, 19.399], [0.505, 9.265, 9.552], [5.182, 1.82, 7.894], [-0.092, 0.041, 13.627], [7.966, 3.186, 12.509], [3.951, 0.202, 14.356], [1.046, 8.33, 8.338], [0.336, 10.012, 12.152], [8.11, 8.522, 23.486], [4.612, -0.542, 25.014], [7.177, 2.057, 16.404], [9.994, 1.841, 20.799], [8.235, 5.83, 20.79], [6.184, 6.73, 20.989], [8.025, 8.315, 21.32], [6.151, 5.415, 19.331], [8.0, 4.264, 19.542], [9.857, 4.39, 23.205], [1.105, 3.271, 23.49], [2.86, -0.866, 23.202], [2.858, 4.381, 23.196], [5.708, -0.022, 17.891], [9.86, -0.861, 23.194], [3.222, 0.106, 19.866], [1.28, -0.838, 19.714], [6.359, 5.857, 24.587], [1.107, -0.544, 25.015], [0.685, 1.231, 19.151], [2.901, 6.847, 20.961], [1.105, 1.898, 24.965], [2.736, 8.11, 19.239], [5.895, 4.605, 13.435], [4.604, 1.9, 24.969], [6.213, 6.54, 17.563], [2.857, 1.856, 23.008], [9.86, 8.811, 19.655], [6.528, 1.627, 20.895], [8.106, 4.71, 25.021], [4.518, 2.493, 17.704], [1.093, 3.109, 21.34], [1.217, 9.774, 17.688], [6.068, -0.217, 20.402], [9.858, 7.113, 23.008], [6.358, 7.111, 23.004], [7.875, 9.305, 19.568], [9.859, 5.86, 24.593], [4.608, 4.708, 25.01], [6.334, 5.91, 15.707], [9.86, 1.863, 23.007], [8.143, 2.98, 21.367], [2.859, 5.855, 24.583], [2.858, 7.107, 23.0], [9.86, 0.606, 24.588], [6.36, -0.862, 23.197], [6.359, 0.604, 24.592], [2.654, 1.749, 20.886], [9.846, 3.474, 19.389], [8.11, -0.544, 25.014], [1.108, 8.521, 23.486], [2.859, 0.604, 24.593], [9.938, 7.097, 20.823], [2.699, 3.122, 19.403], [8.108, 7.152, 24.96], [1.157, 4.483, 19.355], [4.608, 7.149, 24.958], [8.11, 1.898, 24.962], [4.608, 3.267, 23.49], [6.359, 4.386, 23.198], [8.109, 3.273, 23.492], [3.847, 5.77, 14.816], [8.398, 0.688, 20.185], [8.107, 5.21, 17.746], [1.111, 7.15, 24.959], [4.61, 8.521, 23.486], [1.198, 8.25, 21.36], [4.65, 9.308, 19.159], [1.111, 4.709, 25.016], [6.267, 7.963, 19.363], [6.354, 1.859, 23.011], [4.573, 5.616, 21.314], [3.401, 6.632, 13.346], [4.62, 2.562, 21.164], [2.973, 3.554, 16.208], [5.091, 0.798, 15.3], [0.985, 5.766, 20.954], [-0.108, 6.307, 18.748], [1.76, 4.815, 17.342], [2.91, 6.693, 17.564], [4.589, 3.94, 19.174], [9.841, 1.3, 16.646], [8.749, 2.025, 15.216], [2.101, 3.567, 14.42], [4.55, 8.208, 21.253], [5.622, 1.405, 16.836], [9.248, 6.535, 17.401], [6.499, 2.905, 19.353], [1.005, 0.476, 21.344], [8.084, 7.83, 17.754], [4.849, 3.534, 15.447], [0.446, 9.458, 14.72], [9.578, 6.472, 15.712], [0.856, 0.935, 17.368], [1.805, 7.6, 16.214], [9.405, 3.9, 14.976]]}, "run_times": ["melt and quench of 2 cells with the learned potential PET-MAD, 64 runs (168 atoms): 2,109 to 6,136 s each on 4 vCPUs (AMD EPYC, Intel Xeon).", "r²SCAN relaxation, 128 runs (168 atoms): 109 to 1,569 s each on 16 vCPUs (AMD EPYC, Intel Xeon).", "HSE06 single point, 4 runs (168 atoms): 424 to 1,477 s each on 16 vCPUs (AMD EPYC, Intel Xeon)."]}